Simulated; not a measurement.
{"material": "P6₃/mmc AlTi₄N₃(0001) on Pbcn V₂C(010)", "family": "joints between two conductors", "design": {"substrate": "V2C", "film": "AlTi4N3", "fit": 1}, "method": "One abrupt interface between two stoichiometric slabs in vacuum, at 0 K, with the film strained to the substrate. Indices are on the axes of each space group's standard setting. Each crystal was relaxed beforehand in r²SCAN+rVV10 in VASP. The learned potential PET-MAD ranked its faces and endings, and with D3 chose the arrangement, and but for magnetic metals and some other magnets set the film's thinning and inner displacements and each slab's far face, which DFT holds as they are. r²SCAN+rVV10 in our DFT code (PAW, 480 eV, dipole correction) relaxed up to 6 Å on each side of the interface, and the same atoms of each slab alone, for up to three pairs of endings. The values are those of the pair with the highest work of separation less the cost of its two cuts, which is the potential's less what the bare slabs gain in DFT.", "check_against_measurements": {"summary": "The works were compared with published values for 30 pairs. The 6 pairs of solid elements, whose values rest on estimated surface energies, were 0.27 J/m² off (root mean square), but the 24 of a metal on a carbide, nitride or boride, mostly measured as liquid drops and then raised by 28% (the median by which the solid metals' calculated surface energies exceed their liquids' measured surface tensions), were 1.3 J/m² too high on average, and their differences hardly beat predicting none (1.15 against 1.26 J/m²). The work functions of 41 faces, nearly all of elements, were 0.31 eV off, and 0.11 eV too low on average. Works between other compounds, and the distance, are unchecked. About a fifth of the library was added after this comparison: most of its magnets, ordered alloys and semimetals, every crystal of over 24 atoms, and those with Pr, Nd or a noble gas.", "properties": {"work of separation": {"bar": "missed, with an error in a change of 1.18 J/m², against a bar of 0.45 and 1.44 for predicting no change", "least_change_taken_as_resolved": "1.45 J/m²"}, "contact potential": {"bar": "missed, with an error in a change of 0.41 eV, against a bar of 0.30 and 0.82 for predicting no change", "least_change_taken_as_resolved": "0.45 eV"}}}, "warnings": ["Nothing tests how far the two crystals would react in time, or whether this interface could be grown. Other faces, endings or oxygen contents can give very different values."], "substrate": {"formula": "V2C", "space_group": "Pbcn", "lattice_lengths_A": [4.504, 5.737, 4.997], "face": "(010)", "cells_in_the_ending": 1, "outer_planes_before_relaxing": "V₂C, V₂C at 1.4 Å, V₂C at 2.9 Å", "on_the_relaxed_bare_face": "each element's outermost atom lies at a depth of 0.0 Å for C and 0.0 Å for V", "bare_work_function_eV": 3.65}, "film": {"formula": "AlTi4N3", "space_group": "P6_3/mmc", "lattice_lengths_A": [2.978, 2.978, 23.392], "face": "(0001)", "cells_in_the_ending": 1, "outer_planes_before_relaxing": "Ti, N at 1.2 Å, Ti at 2.4 Å", "on_the_relaxed_bare_face": "each element's outermost atom lies at a depth of 0.0 Å for Ti, 1.1 Å for N and 9.5 Å for Al", "note": "The lattice lengths are the unstrained crystal's, and the bare levels the strained film's.", "bare_work_function_eV": 4.91}, "fit": "6 cells of AlTi₄N₃(0001) on 2 of V₂C(010), with [1-100] along [001], in 45.0 Å² and 108 atoms; the film is strained by +0.8% and −3.1% in the plane and +0.9% along its normal", "values": {"work_of_separation_J_per_m2": 4.98, "shortest_distance_across_A": 2.2, "contact_potential_eV": 1.26}, "standard_errors": {"work_of_separation_J_per_m2": 0.12, "contact_potential_eV": 0.06, "shortest_distance_across_A": 0.04}, "definitions": {"work_of_separation_J_per_m2": "The energy to part the interface into two relaxed slabs, with the film still strained.", "shortest_distance_across_A": "The shortest distance between an atom of the substrate and one of the film.", "contact_potential_eV": "The film's work function less the substrate's, on the bare faces that join.", "standard_errors": "Rough allowances for tied endings, a field in a slab, charge in r²SCAN's bands or a semimetal's gap on the k-mesh. They aren't statistical, and leave out the method's own error."}, "search": ["the learned potential PET-MAD, with D3's dispersion, relaxed 32 placings of 4 pairs of endings, and has a work of separation of 5.62 J/m² for this one", "V₂C ends, before relaxing and in one cell of its face, in V₂C, V₂C at 1.4 Å, V₂C at 2.9 Å", "AlTi₄N₃ ends, before relaxing and in one cell of its face, in Ti, N at 1.2 Å, Ti at 2.4 Å"], "other_endings": ["in the same DFT with V₂C ending in V₂C, V₂C at 1.5 Å, V₂C at 2.9 Å, which ranks 0.19 J/m² behind: contact potential +1.14 eV and work of separation 4.73 J/m², with a bare work function of 3.77 eV for V₂C and Ti–C nearest across (its joined cell's furthest atom, of V, moved 0.49 Å)", "another pair of endings ties with the first, in this ranking or in the potential's alone, so its values could have come first"], "bonding": "shortest distance across 2.20 Å (Ti–C, the film's atom first); contacts within 1.17 times their covalent radii and 0.7 Å of both atoms' shortest: Ti–C 13.3 per nm² at 2.20–2.59 Å, Ti–V 15.6 per nm² at 2.39–2.94 Å", "structure": {"cell_A": [[0.0, 4.997, 0.0], [-9.007, 0.0, 0.0], [0.0, 0.0, 38.4]], "symbols": "C V V V V C C V V V V C C V V V V C C V V V V C C V V V V C C V V V V C C V V V V C C V V V V C C V V V V C C V V V V C Al Ti N Ti N Ti N Ti Al Ti N Ti N Ti N Ti Al Ti N Ti N Ti N Ti Al Ti N Ti N Ti N Ti Al Ti N Ti N Ti N Ti Al Ti N Ti N Ti N Ti", "substrate_atoms": 60, "positions_from_the_learned_potential_A": [[-4.5, 1.25, 7.08], [-3.38, 4.7, 7.21], [-1.12, 2.79, 7.21], [-1.23, 0.34, 8.42], [-3.28, 2.15, 8.42], [-4.5, 3.74, 8.5], [-2.25, 1.25, 9.93], [-1.09, 2.86, 9.97], [-3.42, 4.63, 9.98], [-3.4, 2.12, 11.31], [-1.1, 0.37, 11.31], [-2.25, 3.75, 11.36], [-4.5, 1.25, 12.78], [-3.34, 4.62, 12.82], [-1.16, 2.88, 12.82], [-1.16, 0.38, 14.17], [-3.34, 2.12, 14.17], [-4.5, 3.75, 14.21], [-2.24, 1.24, 15.64], [-1.09, 2.88, 15.71], [-3.38, 4.6, 15.7], [-3.39, 2.1, 17.03], [-1.1, 0.39, 17.07], [-2.23, 3.73, 17.12], [-4.56, 1.12, 18.38], [-3.39, 4.48, 18.61], [-1.13, 3.06, 18.77], [-1.2, 0.58, 19.65], [-3.47, 1.94, 19.7], [-4.5, 3.6, 20.09], [-9.01, 1.25, 7.08], [-7.89, 4.7, 7.21], [-5.63, 2.79, 7.21], [-5.73, 0.34, 8.42], [-7.78, 2.15, 8.42], [-9.01, 3.74, 8.5], [-6.76, 1.25, 9.93], [-5.59, 2.86, 9.97], [-7.92, 4.63, 9.98], [-7.91, 2.12, 11.31], [-5.6, 0.37, 11.31], [-6.76, 3.75, 11.36], [0.0, 1.25, 12.78], [-7.85, 4.62, 12.82], [-5.67, 2.88, 12.82], [-5.67, 0.38, 14.17], [-7.85, 2.12, 14.17], [0.0, 3.75, 14.21], [-6.76, 1.26, 15.6], [-5.61, 2.88, 15.67], [-7.92, 4.63, 15.68], [-7.92, 2.16, 16.96], [-5.61, 0.35, 16.94], [-6.78, 3.76, 17.08], [-8.96, 1.43, 18.45], [-7.88, 4.72, 18.58], [-5.67, 2.82, 18.52], [-5.74, 0.21, 19.68], [-7.71, 2.34, 19.7], [-8.97, 4.02, 20.26], [-8.8, 0.8, 31.32], [-7.3, 0.0, 29.09], [-7.3, 1.68, 27.93], [-8.8, 0.86, 26.72], [-7.28, 0.04, 25.46], [-7.26, 1.7, 24.16], [-8.79, 0.87, 23.03], [-7.45, 0.04, 21.64], [-2.79, 0.8, 31.32], [-1.29, 0.0, 29.09], [-1.29, 1.68, 27.93], [-2.8, 0.86, 26.72], [-1.29, 0.02, 25.48], [-1.29, 1.71, 24.27], [-2.8, 0.92, 23.05], [-1.28, 0.04, 22.0], [-1.29, 3.3, 31.32], [-8.8, 2.5, 29.09], [-8.8, 4.18, 27.93], [-1.29, 3.35, 26.72], [-8.78, 2.52, 25.47], [-8.76, 4.2, 24.24], [-1.29, 3.37, 23.08], [-8.85, 2.57, 21.9], [-5.8, 0.8, 31.32], [-4.29, 0.0, 29.09], [-4.29, 1.68, 27.93], [-5.8, 0.86, 26.72], [-4.31, 0.04, 25.46], [-4.33, 1.71, 24.2], [-5.81, 0.89, 22.92], [-4.25, 0.08, 21.79], [-4.29, 3.3, 31.32], [-2.79, 2.5, 29.09], [-2.79, 4.18, 27.93], [-4.3, 3.35, 26.72], [-2.81, 2.53, 25.48], [-2.82, 4.22, 24.24], [-4.31, 3.39, 22.99], [-2.77, 2.6, 21.92], [-7.3, 3.3, 31.32], [-5.8, 2.5, 29.09], [-5.79, 4.18, 27.93], [-7.3, 3.35, 26.72], [-5.8, 2.54, 25.45], [-5.82, 4.21, 24.14], [-7.29, 3.39, 22.94], [-5.73, 2.56, 21.62]], "relaxed_positions_A": [[-4.5, 1.25, 7.08], [-3.38, 4.7, 7.21], [-1.12, 2.79, 7.21], [-1.23, 0.34, 8.42], [-3.28, 2.15, 8.42], [-4.5, 3.74, 8.5], [-2.25, 1.25, 9.93], [-1.09, 2.86, 9.97], [-3.42, 4.63, 9.98], [-3.4, 2.12, 11.31], [-1.1, 0.37, 11.31], [-2.25, 3.75, 11.36], [-4.5, 1.25, 12.78], [-3.34, 4.62, 12.82], [-1.16, 2.88, 12.82], [-1.16, 0.38, 14.17], [-3.34, 2.12, 14.17], [-4.5, 3.75, 14.21], [-2.24, 1.25, 15.65], [-1.09, 2.89, 15.71], [-3.4, 4.6, 15.71], [-3.38, 2.1, 17.05], [-1.09, 0.4, 17.05], [-2.23, 3.74, 17.14], [-4.54, 1.1, 18.42], [-3.35, 4.44, 18.71], [-1.11, 3.08, 18.74], [-1.11, 0.65, 19.71], [-3.43, 1.88, 19.75], [-4.48, 3.54, 20.17], [-9.01, 1.25, 7.08], [-7.89, 4.7, 7.21], [-5.63, 2.79, 7.21], [-5.73, 0.34, 8.42], [-7.78, 2.15, 8.42], [-9.01, 3.74, 8.5], [-6.76, 1.25, 9.93], [-5.59, 2.86, 9.97], [-7.92, 4.63, 9.98], [-7.91, 2.12, 11.31], [-5.6, 0.37, 11.31], [-6.76, 3.75, 11.36], [0.0, 1.25, 12.78], [-7.85, 4.62, 12.82], [-5.67, 2.88, 12.82], [-5.67, 0.38, 14.17], [-7.85, 2.12, 14.17], [0.0, 3.75, 14.21], [-6.75, 1.25, 15.6], [-5.59, 2.88, 15.68], [-7.91, 4.62, 15.69], [-7.89, 2.15, 16.96], [-5.59, 0.36, 16.96], [-6.75, 3.76, 17.1], [-8.94, 1.42, 18.43], [-7.86, 4.71, 18.57], [-5.63, 2.8, 18.54], [-5.73, 0.16, 19.72], [-7.72, 2.33, 19.72], [-8.97, 4.02, 20.25], [-8.9, 0.81, 31.38], [-7.4, 0.0, 29.15], [-7.4, 1.68, 27.98], [-8.91, 0.86, 26.77], [-7.4, 0.04, 25.51], [-7.39, 1.69, 24.19], [-8.9, 0.87, 23.06], [-7.54, 0.03, 21.69], [-2.9, 0.81, 31.38], [-1.4, 0.0, 29.15], [-1.4, 1.68, 27.98], [-2.9, 0.86, 26.77], [-1.39, 0.03, 25.54], [-1.4, 1.71, 24.3], [-2.91, 0.91, 23.11], [-1.41, 0.04, 22.0], [-1.4, 3.3, 31.38], [-8.9, 2.5, 29.15], [-8.9, 4.18, 27.98], [-1.4, 3.36, 26.77], [-8.88, 2.53, 25.52], [-8.9, 4.19, 24.27], [-1.38, 3.37, 23.09], [-8.96, 2.55, 21.9], [-5.9, 0.81, 31.38], [-4.4, 0.0, 29.15], [-4.4, 1.68, 27.98], [-5.9, 0.86, 26.77], [-4.42, 0.04, 25.52], [-4.41, 1.71, 24.26], [-5.9, 0.88, 22.98], [-4.37, 0.07, 21.87], [-4.4, 3.3, 31.38], [-2.9, 2.5, 29.15], [-2.9, 4.18, 27.98], [-4.4, 3.36, 26.77], [-2.91, 2.54, 25.53], [-2.9, 4.21, 24.28], [-4.43, 3.39, 23.07], [-2.91, 2.6, 21.99], [-7.4, 3.3, 31.38], [-5.9, 2.5, 29.15], [-5.9, 4.18, 27.98], [-7.4, 3.36, 26.77], [-5.92, 2.54, 25.5], [-5.91, 4.2, 24.19], [-7.4, 3.38, 22.98], [-5.83, 2.54, 21.67]], "largest_force_eV_per_A": 0.039}, "run_times": ["structure search with the learned potential PET-MAD and D3 (108 atoms): 129 s on 16 vCPUs (Intel Xeon).", "r²SCAN+rVV10 relaxation of a slab in our DFT code, 5 runs (48 to 108 atoms): 71 to 545 s each on 16 vCPUs (AMD EPYC, Intel Xeon).", "r²SCAN+rVV10 single point of a slab in our DFT code, 5 runs (48 to 108 atoms): 61 to 299 s each on 16 vCPUs (AMD EPYC, Intel Xeon)."]}